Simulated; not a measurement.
{"formula": "Tl4FeF6", "space_group": "P4/mnc", "property": "orbital make-up of the electronic states", "method": {"name": "r²SCAN+U (U = 2.5 eV on Fe), with Löwdin's projections of the states", "program": "our DFT code", "known_error": "In our tests on eleven compounds of Cr to Ni, VASP's U, which acts on other orbitals than our DFT code's, gave the d states 1 to 9 points more of the valence edge, in one made the lowest empty state another band's, and moved the d states' centre up by up to 0.4 eV and the anion's p down by up to 0.6 in the five where those were compared, while another choice of orbitals often changes a share by 10 to 60% of itself."}, "notes": ["Our DFT code projects the states on free atoms' orbitals, made orthogonal by Löwdin's method, and our own script averages over energy, so counts and shares are approximate.", "A shell's centre is the mean energy of the middle 80% of its filled states, over all its element's atoms, and its marks are the means around their 10% and 90% points. Its count includes its share of the bonds, so a formally empty shell has one too.", "What a shell has below the lowest energy that is counted, as in the 2s bands of N, O and F, is left out, so its count can be short.", "Energies are from the valence-band top, and states are counted down to −12 eV, or −17 for Tl 6s. A shell may have gaps between its marks, so its centre is a mean and needn't be a level. Weight in a distant band can pull a mark far out, and the centre too.", "The U lowers the filled states of the shell that it acts on and raises the empty ones, so these figures depend on its size.", "The shares of the highest filled and the lowest empty state are means over any states that are degenerate with them. Those within 0.3 eV can differ, since a flatter band nearby can outweigh that state.", "The rest of the states lies in shells that aren't named, such as most elements' outer s, or in no orbital, as between the atoms. Most metals' empty p shells aren't projected on, so their neighbours' counts and shares take in part of that weight.", "These states are calculated without spin–orbit coupling, which would split Tl 6p.", "The remaining notes are on the crystal's structure and ground state.", "In our tests on five chlorides and bromides, the gap in r²SCAN with a U was up to 1.5 eV too narrow. We have tested no fluoride, whose gap may be several eV too narrow.", "With spin–orbit coupling a gap in r²SCAN+U is usually too narrow, so it needn't be nearer the real one than the gap without.", "r²SCAN+U can choose the wrong magnetic order, or give one to a crystal that really has none."], "caution": "The crystal's structure or ground state is in some doubt; see the notes after the results.", "structure": {"cell": {"a": 7.52, "c": 7.789}, "sites": [["Tl", "8g", 0.165, 0.665, 0.25], ["Fe", "2a", 0, 0, 0], ["F", "4e", 0, 0, 0.2556], ["F", "8h", 0.1211, 0.2583, 0]], "relaxed_in": "r²SCAN+U (U = 2.5 eV on Fe)", "starting_structure": "a calculated one from the Alexandria database"}, "values": {"filled_shells": {"Tl 6s": {"electrons_per_atom": 1.8, "centre_eV": -4.38, "lower_mark_eV": -6.7, "upper_mark_eV": -2.0}, "Tl 6p": {"electrons_per_atom": 0.5, "centre_eV": -4.82, "lower_mark_eV": -6.6, "upper_mark_eV": -2.7}, "Fe 3d": {"electrons_per_atom": 6.1, "centre_eV": -3.25, "lower_mark_eV": -6.3, "upper_mark_eV": -0.3}, "F 2p": {"electrons_per_atom": 5.6, "centre_eV": -4.55, "lower_mark_eV": -6.2, "upper_mark_eV": -2.8}}, "shares_within_0.3_eV_of_the_valence_band_top_percent": {"Fe 3d": 92, "F 2p": 7, "Tl 6p": 1}, "shares_within_0.3_eV_of_the_conduction_band_bottom_percent": {"Tl 6p": 81, "F 2p": 7, "Fe 3d": 2, "Tl 6s": 2, "the rest": 8}, "shares_of_the_highest_filled_state_percent": {"Fe 3d": 91, "F 2p": 8}, "shares_of_the_lowest_empty_state_percent": {"Tl 6p": 82, "F 2p": 6, "Fe 3d": 3, "the rest": 9}}, "ground_state": {"method": "r²SCAN+U", "program": "our DFT code", "energy_above_hull_meV_per_atom": 57, "magnetic_order": "antiferromagnetic", "kind_of_order_is_decided_in_this_method": false}, "notes_on_the_results": {"notes": ["The remaining notes are on the crystal's structure and ground state.", "The magnetic order is undecided, since the lowest states are too close to rank with confidence.", "The gap depends on the order: in r²SCAN+U and on the same k-points, another state, with a net moment of 4.0 μB per formula unit, has a gap that is 0.13 eV narrower.", "The electrons with a U may settle in several states, and this is the lowest that a search found in this cell."]}, "run_times": {"this_property": ["Our DFT code, r²SCAN+U single point with density of states (22 atoms, 4×4×4 k-mesh, 448-point k-mesh for the density of states, spin-polarised): 2.2 min on 16 vCPUs (Intel Xeon)."]}}